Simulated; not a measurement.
{"formula": "K7BaY2B15O30", "space_group": "R32", "property": "electric field gradients and quadrupole couplings", "method": {"name": "r²SCAN", "program": "dft", "known_error": "In our tests on 74 crystals, 83 quadrupole couplings of various elements lay typically 10% from the measured ones, and within 25% four times in five, though small ones can be far off."}, "notes": ["The gradients are for atoms at rest. Vzz is the tensor's principal value of largest size. A coupling is the size of eQVzz/h, for the isotope's tabulated quadrupole moment Q (Stone, IAEA, INDC(NDS)-0833, 2021). A site's number counts its element's sites in the structure's order.", "The remaining notes are on the crystal's structure and ground state.", "The gap in r²SCAN is typically 20 to 30% too narrow, by our tests."], "structure": {"cell": {"a": 13.005, "c": 15.849}, "sites": [["K", "3a", 0, 0, 0], ["K", "9d", 0.4888, 0, 0], ["K", "9e", 0.4656, 0, 0.5], ["Ba", "3b", 0, 0, 0.5], ["Y", "6c", 0, 0, 0.2685], ["B", "9d", 0.7484, 0, 0], ["B", "18f", 0.0795, 0.544, 0.2874], ["B", "18f", 0.1006, 0.8711, 0.1297], ["O", "18f", 0.005, 0.8167, 0.0756], ["O", "18f", 0.0082, 0.4746, 0.2203], ["O", "18f", 0.0364, 0.5974, 0.3406], ["O", "18f", 0.0367, 0.1455, 0.6314], ["O", "18f", 0.0639, 0.1671, 0.1955]], "relaxed_in": "r²SCAN", "starting_structure": "a measured one from the Crystallography Open Database"}, "values": {"sites": {"K1": {"Vzz_1e21_V_per_m2": 1.21, "asymmetry": 0.0, "isotope": "39K", "quadrupole_coupling_size_MHz": 1.77, "highest_NQR_line_MHz": 0.884}, "K2": {"Vzz_1e21_V_per_m2": -2.79, "asymmetry": 0.28, "isotope": "39K", "quadrupole_coupling_size_MHz": 4.07, "highest_NQR_line_MHz": 2.06}, "K3": {"Vzz_1e21_V_per_m2": -2.04, "asymmetry": 0.57, "isotope": "39K", "quadrupole_coupling_size_MHz": 2.97, "highest_NQR_line_MHz": 1.57}, "Ba": {"Vzz_1e21_V_per_m2": -27.6, "asymmetry": 0.0, "isotope": "137Ba", "quadrupole_coupling_size_MHz": 158, "highest_NQR_line_MHz": 78.8}, "Y": {"Vzz_1e21_V_per_m2": -3.32, "asymmetry": 0.0}, "B1": {"Vzz_1e21_V_per_m2": -0.32, "asymmetry": 0.19, "Vzz_axis": "at 52° to its shortest bond (to O)", "isotope": "11B", "quadrupole_coupling_size_MHz": 0.312, "highest_NQR_line_MHz": 0.157}, "B2": {"Vzz_1e21_V_per_m2": 2.54, "asymmetry": 0.45, "Vzz_axis": "at 90° to its shortest bond (to O)", "isotope": "11B", "quadrupole_coupling_size_MHz": 2.5, "highest_NQR_line_MHz": 1.29}, "B3": {"Vzz_1e21_V_per_m2": 2.54, "asymmetry": 0.49, "Vzz_axis": "at 90° to its shortest bond (to O)", "isotope": "11B", "quadrupole_coupling_size_MHz": 2.5, "highest_NQR_line_MHz": 1.3}, "O1": {"Vzz_1e21_V_per_m2": 8.28, "asymmetry": 0.09, "isotope": "17O", "quadrupole_coupling_size_MHz": 5.13, "highest_NQR_line_MHz": 1.54}, "O2": {"Vzz_1e21_V_per_m2": 7.53, "asymmetry": 0.64, "isotope": "17O", "quadrupole_coupling_size_MHz": 4.66, "highest_NQR_line_MHz": 1.31}, "O3": {"Vzz_1e21_V_per_m2": 8.08, "asymmetry": 0.12, "isotope": "17O", "quadrupole_coupling_size_MHz": 5.0, "highest_NQR_line_MHz": 1.5}, "O4": {"Vzz_1e21_V_per_m2": -6.08, "asymmetry": 0.63, "isotope": "17O", "quadrupole_coupling_size_MHz": 3.76, "highest_NQR_line_MHz": 1.06}, "O5": {"Vzz_1e21_V_per_m2": -6.44, "asymmetry": 0.51, "isotope": "17O", "quadrupole_coupling_size_MHz": 3.99, "highest_NQR_line_MHz": 1.14}}}, "ground_state": {"method": "r²SCAN", "program": "dft", "energy_above_hull_meV_per_atom": 4, "magnetic_order": "none"}, "notes_on_the_results": {"notes": ["By Löwdin's projections, B1's p orbital along the axis of Vzz holds 0.58 electrons, and the two across it 0.59 each on average; B2's p orbital along the axis of Vzz holds 0.56 electrons, and the two across it 0.63 each on average; B3's p orbital along the axis of Vzz holds 0.56 electrons, and the two across it 0.63 each on average. These counts move charge from anions to cations, so they compare only between sites with like neighbours, and to about 0.03 electron. In our tests an imbalance of under 0.2 electron followed the gradient poorly."]}, "run_times": {"this_property": ["r²SCAN single point with electric field gradients (55 atoms, 54 k-points): 24 s on 16 vCPUs (AMD EPYC).", "r²SCAN single point (55 atoms, 54 k-points): 42 s on 16 vCPUs (AMD EPYC).", "Together these used 18 vCPU-minutes."]}}